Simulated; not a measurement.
{"series": "K through openings in monolayer 1T-PtS₂", "what_changes": "the opening", "about": "These values are gathered from the members' own records, and the series may have further members that aren't given here. A pair of members is compared in the methods that have both. The methods disagree on it if two put it in opposite orders, each by more than any stated margin, and it's otherwise too close to tell if one is within that margin. Signs are counted likewise. A percentage is null where the mean size is within the margin. Agreement between methods doesn't show that they're right.", "quantities": [{"quantity": "the barrier for one neutral atom to pass through, from where it lands on the upper face (0 where it falls into the opening; a low one can hide a deep trap, as it leaves out the energy to get away), in eV", "methods_and_checks": ["Plane-wave PAW DFT in our DFT code, on a neutral, free-standing sheet. r²SCAN+rVV10 (in TaS₂ and NbS₂, rev-vdW-DF2) relaxed the minima and paths, which the learned potential PET-MAD-S 1.6 proposed, and the other functionals are single points at its structures. The barriers are unchecked, as we found no measured one for a metal's passage through a known opening. Against related measurements, mostly on supported sheets or bulk crystals, r²SCAN+rVV10 missed two of our marks. Taking a top under the free atom's energy plus 0.3 eV as passable, it gave 4 of 5 reported outcomes (3 of them inferred with DFT's help), but not the only one that was blocked, Au at bilayer silica. For K on graphene it gave a binding 46% (0.46 eV) stronger, and a height just over 7% lower, than those on graphite, against marks of 25% and 7%. It met our marks on 6 bond lengths in graphene's holes (1.2% off on average; 4 are EXAFS fits of N-doped carbon powders) and on adatoms' sites and magnetism (5 of 6 right, but not Co's site). The search can miss a lower path or minimum. A second one, with other random starts and twice the effort, moved 5 of 58 random cases' barriers by over 0.1 eV: one down by 0.4 eV (53%), and four up by 8 to 14%. Another learned potential led DFT to a barrier over 0.1 eV lower in 2 of 27 (by 4 to 5%), and to such a deeper minimum in 1 of 28 (by 7% of its binding). Cells about twice as large moved 10 barriers by 0.05 eV on average (1.5% of their mean, but 45% of the smallest), and their binding energies by up to 7%, though the cases that depend most on the k-mesh weren't among them. In 4 cases VASP, on the same structures, differed by up to 0.02 eV in the barrier (at most 8%) and up to 0.13 eV in the binding energy (29% of that one)."], "members": [{"member": "no defect", "note": "In r²SCAN+rVV10 the cell's moment is 1 μB at the upper landing and 3 at the top, so the barrier assumes that the spin changes freely on the way.", "r²SCAN+rVV10": 6.47, "HSE06+rVV10": 6.66, "rev-vdW-DF2": 6.07, "RPBE": 5.87}, {"member": "one S vacancy in the upper face", "r²SCAN+rVV10": 5.24, "HSE06+rVV10": 5.16, "rev-vdW-DF2": 4.95, "RPBE": 5.13}, {"member": "two S vacancies, one in each face and as close as they can be", "r²SCAN+rVV10": 3.74, "HSE06+rVV10": 3.58, "rev-vdW-DF2": 3.7, "RPBE": 3.93}], "agreement": {"margin": 0.1, "all methods": {"on_each_member's_sign": {"disagree": 0}, "on_each_pair's_order": {"disagree": 0}}, "HSE06+rVV10 against r²SCAN+rVV10": {"on_each_member's_sign": {"disagree": 0}, "on_each_pair's_order": {"disagree": 0}, "mean_difference": -0.0167, "mean_absolute_difference_as_percent_of_the_mean_size": 2.8, "mean_absolute_difference_in_changes_between_members_as_percent_of_their_mean_size": 12.8}, "rev-vdW-DF2 against r²SCAN+rVV10": {"on_each_member's_sign": {"disagree": 0}, "on_each_pair's_order": {"disagree": 0}, "mean_difference": -0.243, "mean_absolute_difference_as_percent_of_the_mean_size": 4.7, "mean_absolute_difference_in_changes_between_members_as_percent_of_their_mean_size": 13.2}, "RPBE against r²SCAN+rVV10": {"on_each_member's_sign": {"disagree": 0}, "on_each_pair's_order": {"disagree": 0}, "mean_difference": -0.173, "mean_absolute_difference_as_percent_of_the_mean_size": 5.8, "mean_absolute_difference_in_changes_between_members_as_percent_of_their_mean_size": 28.9}}}, {"quantity": "the atom's binding energy in the deepest minimum that was found at the opening with the sheet's atoms in their places, from the free atom (positive where it binds), in eV", "methods_and_checks": ["Plane-wave PAW DFT in our DFT code, on a neutral, free-standing sheet. r²SCAN+rVV10 (in TaS₂ and NbS₂, rev-vdW-DF2) relaxed the minima and paths, which the learned potential PET-MAD-S 1.6 proposed, and the other functionals are single points at its structures. The barriers are unchecked, as we found no measured one for a metal's passage through a known opening. Against related measurements, mostly on supported sheets or bulk crystals, r²SCAN+rVV10 missed two of our marks. Taking a top under the free atom's energy plus 0.3 eV as passable, it gave 4 of 5 reported outcomes (3 of them inferred with DFT's help), but not the only one that was blocked, Au at bilayer silica. For K on graphene it gave a binding 46% (0.46 eV) stronger, and a height just over 7% lower, than those on graphite, against marks of 25% and 7%. It met our marks on 6 bond lengths in graphene's holes (1.2% off on average; 4 are EXAFS fits of N-doped carbon powders) and on adatoms' sites and magnetism (5 of 6 right, but not Co's site). The search can miss a lower path or minimum. A second one, with other random starts and twice the effort, moved 5 of 58 random cases' barriers by over 0.1 eV: one down by 0.4 eV (53%), and four up by 8 to 14%. Another learned potential led DFT to a barrier over 0.1 eV lower in 2 of 27 (by 4 to 5%), and to such a deeper minimum in 1 of 28 (by 7% of its binding). Cells about twice as large moved 10 barriers by 0.05 eV on average (1.5% of their mean, but 45% of the smallest), and their binding energies by up to 7%, though the cases that depend most on the k-mesh weren't among them. In 4 cases VASP, on the same structures, differed by up to 0.02 eV in the barrier (at most 8%) and up to 0.13 eV in the binding energy (29% of that one)."], "members": [{"member": "no defect", "r²SCAN+rVV10": 2.25, "HSE06+rVV10": 2.1, "rev-vdW-DF2": 2.01, "RPBE": 1.66}, {"member": "one S vacancy in the upper face", "r²SCAN+rVV10": 3.16, "HSE06+rVV10": 3.16, "rev-vdW-DF2": 2.77, "RPBE": 2.4}, {"member": "two S vacancies, one in each face and as close as they can be", "r²SCAN+rVV10": 3.4, "HSE06+rVV10": 3.45, "rev-vdW-DF2": 3.01, "RPBE": 2.65}], "agreement": {"margin": 0.1, "all methods": {"on_each_member's_sign": {"disagree": 0}, "on_each_pair's_order": {"disagree": 0}}, "HSE06+rVV10 against r²SCAN+rVV10": {"on_each_member's_sign": {"disagree": 0}, "on_each_pair's_order": {"disagree": 0}, "mean_difference": -0.0333, "mean_absolute_difference_as_percent_of_the_mean_size": 2.3, "mean_absolute_difference_in_changes_between_members_as_percent_of_their_mean_size": 17.4}, "rev-vdW-DF2 against r²SCAN+rVV10": {"on_each_member's_sign": {"disagree": 0}, "on_each_pair's_order": {"disagree": 0}, "mean_difference": -0.34, "mean_absolute_difference_as_percent_of_the_mean_size": 11.6, "mean_absolute_difference_in_changes_between_members_as_percent_of_their_mean_size": 13.0}, "RPBE against r²SCAN+rVV10": {"on_each_member's_sign": {"disagree": 0}, "on_each_pair's_order": {"disagree": 0}, "mean_difference": -0.7, "mean_absolute_difference_as_percent_of_the_mean_size": 23.8, "mean_absolute_difference_in_changes_between_members_as_percent_of_their_mean_size": 14.8}}}]}